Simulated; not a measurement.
{"formula": "TlGa(SeO4)2", "space_group": "C2/m", "property": "band gap under pressure", "method": {"name": "r²SCAN, from cells of slightly less and more volume with the shape and atoms relaxed, at 0 K", "program": "dft", "known_error": "In our tests of r²SCAN on nine mostly stiff crystals without moments, the gap's dE/d ln V was on average 1.0 eV from the measured one and its dE/dP 7 meV per GPa, though a soft crystal's error per GPa can be many times that."}, "notes": ["The slopes leave out spin–orbit coupling, which can change them.", "The remaining notes are on the crystal's structure and ground state.", "The gap in r²SCAN is typically 20 to 30% too narrow, by our tests."], "caution": "Some of these results are doubtful; see the notes after them.", "structure": {"cell": {"a": 8.254, "b": 5.38, "c": 8.275, "beta": 96.23}, "sites": [["Tl", "2a", 0, 0, 0], ["Ga", "2c", 0, 0, 0.5], ["Se", "4i", 0.3767, 0, 0.6899], ["O", "4i", 0.2359, 0, 0.5327], ["O", "4i", 0.3146, 0, 0.8684], ["O", "8j", 0.0053, 0.2523, 0.326]], "relaxed_in": "r²SCAN", "starting_structure": "a calculated one from the Alexandria database"}, "values": {"gap_slope_with_pressure_meV_per_GPa": null, "gap_slope_with_log_volume_eV": null, "least_direct_gap_slope_with_log_volume_eV": null, "hydrostatic_bulk_modulus_GPa": 30.2}, "ground_state": {"method": "r²SCAN", "program": "dft", "energy_above_hull_meV_per_atom": 0, "band_gap_eV": 3.69, "band_gap_with_spin_orbit_eV": 3.67, "magnetic_order": "none"}, "notes_on_the_results": {"notes": ["With 2% less and more volume (steps of 0.02 in ln V), and the shape and atoms relaxed, the pressure changes by +0.63 and −0.58 GPa, which is a bulk modulus of 30.2 GPa. Each 1% of volume changes a by 0.40%, b by 0.02% and c by 0.53%, and the angles too.", "The r²SCAN gap changes by −67 meV when squeezed and by +54 meV when stretched. Those make no single slope. The squeezed side alone gives a dE/d ln V of 3.37 eV and the stretched side 2.72, and neither counts as a result.", "The least direct gap changes by −33 meV when squeezed and by −59 meV when stretched. Those make no single slope. The squeezed side alone gives a dE/d ln V of 1.64 eV and the stretched side −2.96, and neither counts as a result."]}, "run_times": {"this_property": ["r²SCAN relaxation in a fixed cell, 9 runs (12 atoms, 240 k-points): from 5 s (2 steps) to 25 s (5 steps) on 16 vCPUs, summing to 2.0 min.", "r²SCAN single point with band energies, 3 runs (12 atoms, bands at 56 k-points): from 17 s to 22 s (both of those: 50 k-points) on 4 vCPUs (Intel Xeon), summing to 61 s.", "Together these used 36 vCPU-minutes."]}}